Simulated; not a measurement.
{"formula": "SrGa2O4", "space_group": "Ama2", "property": "surface energy and band edges", "of": {"face": "(0 1 1)", "terminations": ["2 O, with 2 Sr at 0.12 Å beneath it as cut", "Ga2O2, with O at 0.33 Å beneath it as cut"]}, "method": {"name": "r²SCAN on a slab", "program": "dft"}, "notes": ["The cut breaks 6.7 Sr–O (2.48 to 2.70 Å) and 4.5 Ga–O (1.83 Å) bonds per nm², besides 4.5 Sr–O (3.23 Å) contacts, for the two new faces together.", "The slab's two sides differ, so its energy and stress are their means, and any pair of numbers is in the order of the terminations.", "The slab is bare and stoichiometric. A learned potential (PET-OMat) chose its cut.", "The remaining notes are on the crystal's structure and ground state.", "The gap in r²SCAN is typically 20 to 30% too narrow, by our tests."], "caution": "Some of these results are doubtful; see the notes after them.", "values": {"mean_surface_energy_J_per_m2": null, "ionisation_energy_eV": null, "electron_affinity_eV": null}, "structure": {"cell": {"a": 8.59, "b": 8.982, "c": 5.317}, "sites": [["Sr", "4b", 0.25, 0.0053, 0], ["Ga", "8c", 0.0524, 0.1767, 0.4589], ["O", "4a", 0, 0, 0.3057], ["O", "4b", 0.25, 0.2195, 0.343], ["O", "8c", 0.0544, 0.1711, 0.8029]], "relaxed_in": "r²SCAN", "starting_structure": "a calculated one from the Open Quantum Materials Database", "slab": {"atoms": 70, "thickness_A": 22.9, "surface_cell": {"a": 5.22, "b": 8.59, "gamma": 90.0}}}, "ground_state": {"method": "r²SCAN", "program": "dft", "energy_above_hull_meV_per_atom": 28, "magnetic_order": "none"}, "notes_on_the_results": {"notes": ["As cut, the slab has an electric field inside, from a polar cut or from charge that passes between its sides, and it wasn't relaxed. Another termination of this face needn't have one. Such a field tilts a slab's levels, and makes its energy depend on its thickness. So its figures are unreliable, and none is given as a value.", "The remaining notes are on the crystal's structure and ground state.", "The crystal lies 28 meV per atom above another structure of this formula, one from the Materials Project in space group P2_1/c."], "on_the_method": {"known_error": "None applies, since it gives no value."}}, "run_times": {"this_property": ["The learned potential PET-OMat, first guess at the structure, which DFT may not use (14 atoms): 7 s on 4 vCPUs (AMD EPYC).", "The learned potential PET-OMat, screening and relaxations of candidate slabs, 4 runs (at most 128 atoms): from 3.3 min (1 face) to 13 min (12 faces) on 16 vCPUs (AMD EPYC), summing to 24 min.", "r²SCAN single point, 17 runs: from 15 s (28 atoms, 16 k-points, cell with vacuum) to 10 min (140 atoms, 36 k-points, cell with vacuum) on 16 vCPUs, summing to 28 min.", "r²SCAN single point, 8 runs: from 11 s (14 atoms, 48 k-points) to 27 s (28 atoms, 36 k-points) on 4 vCPUs, summing to 2.7 min.", "r²SCAN relaxation in a fixed cell, 6 runs (cell with vacuum): from 22 s (28 atoms, 16 k-points, 6 steps) to 86 s (84 atoms, 8 k-points, 10 steps) on 16 vCPUs, summing to 4.4 min.", "r²SCAN single point with band energies, 3 runs (cell with vacuum): from 55 s (42 atoms, 16 k-points, bands at 38 k-points) to 2.0 min (84 atoms, 12 k-points, bands at 22 k-points) on 16 vCPUs (AMD EPYC), summing to 4.3 min.", "r²SCAN single point with band energies (14 atoms, 32 k-points, bands at 1 k-point): 10 s on 4 vCPUs (Intel Xeon).", "HSE06 single point with band energies (14 atoms, 32 k-points, bands at 2 k-points): 25 s on 16 vCPUs (AMD EPYC).", "HSE06 single point, 2 runs (cell with vacuum): 30 s (28 atoms, 9 k-points) and 63 s (42 atoms, 6 k-points) on 16 vCPUs (AMD EPYC).", "Together these used 17 vCPU-hours.", "These runs were for 6 cuts of its faces together."]}}